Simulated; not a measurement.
{"formula": "Mn2FeF6", "space_group": "P4_2/mnm", "property": "band gap", "method": {"name": "HSE06, without phonons or spin–orbit coupling", "program": "dft", "known_error": "In our tests on 44 magnetic insulators of 3d metals, HSE06 missed the measured gap, mostly an edge of absorption, by 0.7 eV on average, and was usually too wide."}, "notes": ["Excitations within a partly filled d shell can absorb light far below this gap.", "The remaining notes are on the crystal's structure and ground state.", "r²SCAN+U can choose the wrong magnetic order, or give one to a crystal that really has none."], "values": {"band_gap_eV": 3.5, "gap_type": "indirect", "valence_top_at": "A", "conduction_bottom_at": "Γ", "least_direct_gap_eV": 3.55, "least_direct_gap_at": "Γ", "sizes_of_the_largest_moments_within_atomic_spheres_μB": {"Mn": 4.25, "Fe": 3.48}}, "structure": {"cell": {"a": 4.827, "c": 9.953}, "sites": [["Mn", "4e", 0, 0, 0.3331], ["Fe", "2a", 0, 0, 0], ["F", "4f", 0.2975, 0.2975, 0], ["F", "8j", 0.3058, 0.3058, 0.3345]], "relaxed_in": "r²SCAN+U (U = 1.7 eV on Mn and 2.5 eV on Fe)", "starting_structure": "a calculated one from the Alexandria database"}, "ground_state": {"method": "r²SCAN+U", "program": "dft", "energy_above_hull_meV_per_atom": 2, "band_gap_eV": 2.82, "magnetic_order": "antiferromagnetic"}, "run_times": {"this_property": ["HSE06 single point with band energies (18 atoms, 75 k-points, bands at 1 k-point, spin-polarised): 3.0 min on 16 vCPUs (Intel Xeon)."]}}